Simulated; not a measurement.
{"formula": "La2O3", "space_group": "R-3c", "property": "lattice thermal conductivity", "of": {"temperature_K": 300}, "method": {"name": "the phonons' Boltzmann equation with three-phonon, four-phonon and isotope scattering, and wave-like tunnelling between branches, on forces from r²SCAN", "program": "The DFT code, phono3py 4.13 and FourPhonon 1.3, with our own scripts for the force constants", "known_error": "In our test of r²SCAN near 300 K on 44 crystals that are bonded in three dimensions, it lay typically 13% above single crystals' measured values and 50% above polycrystals', and one in ten was off by a factor of 2."}, "notes": ["The conductivity is a mean over directions, for the perfect lattice as it is at 0 K, whether or not that survives to this temperature.", "The force constants were fitted to the forces in 96 randomly displaced supercells, with Born charges found by perturbation theory with r²SCAN.", "The strongest bonds set the cubic forces' share, which says little of a loosely held atom.", "The carriers' medians are weighted by the heat that each mode carries, and that of the free path needn't be the product of the other two. These medians follow whichever modes still carry the heat, so more scattering can raise them.", "Branches are counted from the lowest at each wavevector.", "The phonons' mesh has 729 wavevectors, and a listed mode's share of the heat is that of all its equivalent wavevectors together. The modes nearest Γ also stand for the longer waves that the mesh misses, so their shares, and those of the lowest frequencies, depend on the mesh.", "Tunnelling between branches is in the conductivity, and is left out of the shares of the heat and of the medians.", "Wavevectors q are in the reciprocal axes of the conventional cell.", "The remaining notes are on the crystal's structure and ground state.", "The gap in r²SCAN is typically 20 to 30% too narrow, by our tests."], "structure": {"cell": {"a": 6.251, "c": 15.628}, "sites": [["La", "12c", 0, 0, 0.1374], ["O", "18e", 0.2856, 0, 0.25]], "relaxed_in": "r²SCAN", "starting_structure": "a calculated one from the Alexandria database"}, "values": {"conductivity_W_per_m_K": 5.3, "conductivity_by_axis_W_per_m_K": {"a": 5.7, "b": 5.7, "c": 4.6}, "isotopically_pure_conductivity_W_per_m_K": 5.3, "conductivity_in_100_nm_grains_W_per_m_K": 3.5, "conductivity_by_axis_within_one_100_nm_grain_W_per_m_K": {"a": 3.8, "b": 3.8, "c": 2.9}, "frequency_below_which_heat_is_carried_in_100_nm_grains_cm-1": {"50%": 68, "90%": 163}, "percent_of_heat_by_the_lowest_three_branches_in_100_nm_grains": 63, "lattice_thermal_diffusivity_mm2_per_s": 2.6, "isochoric_heat_capacity_MJ_per_m3_K": 2.06, "heat_carriers": {"median_free_path_nm": 49, "median_speed_km_per_s": 2.4, "median_lifetime_ps": 16, "percent_of_heat_capacity_that_carries_half_the_heat": 0.89}, "frequency_below_which_heat_is_carried_cm-1": {"50%": 49, "90%": 138}, "percent_of_heat_by_frequency_cm-1": {"0 to 20": 9, "20 to 40": 30, "40 to 60": 21, "60 to 80": 14, "80 to 100": 8, "100 to 120": 4, "120 to 140": 4, "140 to 160": 3, "160 to 180": 1, "180 to 200": 1, "over 200": 5}, "percent_of_heat_by_branch": {"1": 21, "2": 27, "3": 28, "4": 4, "5": 4, "6": 3, "7 to 30": 13}, "modes_that_carry_the_most_heat": [{"branch": 3, "at": "q = (1/9, 0, 0)", "equivalent_wavevectors": 6, "frequency_cm-1": 40, "speed_km_per_s": 5.7, "lifetime_ps": 28, "percent_of_heat": 6.2}, {"branch": 2, "at": "q = (1/9, 0, 0)", "equivalent_wavevectors": 6, "frequency_cm-1": 19, "speed_km_per_s": 2.7, "lifetime_ps": 79, "percent_of_heat": 3.9}, {"branch": 3, "at": "q = (1/9, 0, 1/3)", "equivalent_wavevectors": 6, "frequency_cm-1": 49, "speed_km_per_s": 5.1, "lifetime_ps": 23, "percent_of_heat": 3.6}, {"branch": 2, "at": "q = (0, 1/9, 1/3)", "equivalent_wavevectors": 6, "frequency_cm-1": 27, "speed_km_per_s": 2.8, "lifetime_ps": 74, "percent_of_heat": 3.5}, {"branch": 1, "at": "q = (0, 1/9, 1/3)", "equivalent_wavevectors": 6, "frequency_cm-1": 25, "speed_km_per_s": 2.4, "lifetime_ps": 91, "percent_of_heat": 3.3}, {"branch": 3, "at": "q = (0, 0, 1/3)", "equivalent_wavevectors": 2, "frequency_cm-1": 28, "speed_km_per_s": 3.8, "lifetime_ps": 77, "percent_of_heat": 2.9}, {"branch": 1, "at": "q = (1/9, 0, 0)", "equivalent_wavevectors": 6, "frequency_cm-1": 17, "speed_km_per_s": 2.5, "lifetime_ps": 67, "percent_of_heat": 2.7}, {"branch": 3, "at": "q = (1/9, 1/9, 1/3)", "equivalent_wavevectors": 12, "frequency_cm-1": 72, "speed_km_per_s": 4.9, "lifetime_ps": 10, "percent_of_heat": 2.4}], "heat_capacity_weighted_anharmonic_linewidth_percent_of_frequency": 3.2, "cubic_forces_at_classical_thermal_displacements_percent_of_harmonic": 16, "four_phonon_percent_of_heat_carrying_phonons_scattering": 4, "tunnelling_percent_of_conductivity": 7}, "ground_state": {"method": "r²SCAN", "program": "dft", "energy_above_hull_meV_per_atom": 51, "magnetic_order": "none"}, "notes_on_the_results": {"notes": ["The conductivity would be 4% higher without four-phonon scattering, and unchanged in the relaxation-time approximation.", "Our own correction for the longest sound waves, which phono3py's mesh samples poorly, gives 14% of the conductivity.", "The grains' walls are taken to scatter every phonon. The conductivity in grains includes 0.36 W/(m K) of tunnelling, which was calculated again with the walls' scattering added to the modes' widths. The values by axis within one grain include tunnelling.", "Tunnelling isn't calculated again for the mean values without four-phonon scattering and with one isotope of each element, but is held at 0.36 W/(m K).", "By the fitted force constants, the lowest optical mode at Γ is 111 cm⁻¹, moving the atoms mostly along c, with 100% of its kinetic energy on La; and the lowest mode of the waves that double the cell, at q = (0, 1/2, 1), is 59 cm⁻¹, with 87% of its kinetic energy on La and 13% on O. A mode can be low because its atoms are heavy, so these shares needn't show which atom is held most loosely.", "A separate calculation of its harmonic spectrum, by frozen waves, found no imaginary mode at its own wavevectors.", "The remaining notes are on the crystal's structure and ground state.", "The crystal lies 51 meV per atom above another structure of this formula, one from the Materials Project in space group P-3m1."]}, "run_times": {"this_property": ["Drawing of randomly displaced supercells: 1 s on 4 vCPUs (AMD EPYC).", "r²SCAN single point, 88 runs: from 11 s (30 atoms, 4 k-points) to 32 s (40 atoms, 2×2×2 k-mesh) on 4 vCPUs (AMD EPYC), summing to 30 min.", "r²SCAN single point, 12 runs (50 atoms): from 10 s (2×2×2 k-mesh) to 18 s (12 k-points) on 16 vCPUs (AMD EPYC), summing to 2.6 min.", "r²SCAN DFPT permittivity and Born charges with their ground state (10 atoms, 4×4×4 k-mesh, further k-points of its own for the field's response): 9 s on 16 vCPUs (AMD EPYC).", "phono3py and FourPhonon, phonon Boltzmann transport with three-phonon scattering and randomly sampled four-phonon processes, after a fit of force constants to given forces (10 atoms, 729 three-phonon q-points): 2.2 min on 16 vCPUs (AMD EPYC).", "Together these used 3.3 vCPU-hours."]}}